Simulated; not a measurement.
{"formula": "Ag2Bi2O2SeS", "space_group": "P4mm", "property": "infrared spectrum", "method": {"name": "r²SCAN, from the harmonic vibrations at Γ and the Born charges", "program": "dft", "known_error": "In our tests of r²SCAN on 200 measured infrared and Raman lines of 41 crystals, half of the frequencies were within 1.6% and nine in ten within 7%, soft ones worst, but no intensity was compared with a measurement."}, "notes": ["By symmetry, the optical modes are 2B1, seen in Raman spectra alone; and 5A1 + 7E, seen in both Raman and infrared spectra.", "Only a few kinds of bond are examined in naming a mode's motion, so it may also stretch others.", "The lines are at their harmonic, transverse frequencies. Stability away from Γ wasn't calculated. Intensities are areas, averaged over directions and for a mole of the formula as it's written. A relative one has the largest as 100, and is null where symmetry forbids the line. Brackets give the direction of the field that is absorbed. Only the main shares of the kinetic energy are given.", "r²SCAN can greatly overstate the polar distortion of a salt of Pb or Bi, and the frequencies and the static permittivity may then be well off.", "The remaining notes are on the crystal's structure and ground state.", "The ground state's two gaps alone don't show whether spin–orbit coupling has inverted the bands.", "r²SCAN puts Cu's and Ag's filled d levels too high, so such a compound's gap is typically 0.6 to 1.1 eV too narrow, and can close.", "With spin–orbit coupling a gap in r²SCAN is usually too narrow, unless the bands are inverted, so it needn't be nearer the real one than the gap without."], "caution": "Some of these results are doubtful; see the notes after them.", "structure": {"cell": {"a": 3.967, "c": 9.389}, "sites": [["Ag", "2c", 0.5, 0, 0], ["Bi", "1a", 0, 0, 0.356], ["Bi", "1b", 0.5, 0.5, 0.6194], ["O", "2c", 0.5, 0, 0.4865], ["Se", "1a", 0, 0, 0.7914], ["S", "1b", 0.5, 0.5, 0.1914]], "relaxed_in": "r²SCAN", "starting_structure": "a calculated one from the Open Quantum Materials Database"}, "values": {"infrared_active_lines": 12, "strongest_line_cm-1": 249, "its_intensity_km_per_mol": 2767, "total_intensity_km_per_mol": 8272, "highest_polar_longitudinal_frequency_cm-1": 494, "lines": [{"frequency_cm-1": 9, "symmetry": "E (⊥ c)", "relative_intensity": 87, "raman_active": true, "kinetic_energy": "Se 42%, Bi 29%, S 26%"}, {"frequency_cm-1": 32, "symmetry": "E (⊥ c)", "relative_intensity": 8, "raman_active": true, "kinetic_energy": "Ag 71%, Bi 16%"}, {"frequency_cm-1": 54, "symmetry": "E (⊥ c)", "relative_intensity": 0, "raman_active": true, "kinetic_energy": "Bi 97%"}, {"frequency_cm-1": 58, "symmetry": "B1", "relative_intensity": null, "raman_active": true, "kinetic_energy": "Ag 100%"}, {"frequency_cm-1": 79, "symmetry": "A1 (∥ c)", "relative_intensity": 4, "raman_active": true, "kinetic_energy": "Bi 42%, Ag 38%"}, {"frequency_cm-1": 113, "symmetry": "E (⊥ c)", "relative_intensity": 9, "raman_active": true, "kinetic_energy": "S 42%, Ag 27%, Se 27%"}, {"frequency_cm-1": 138, "symmetry": "A1 (∥ c)", "relative_intensity": 16, "raman_active": true, "kinetic_energy": "Se 56%, Ag 29%"}, {"frequency_cm-1": 150, "symmetry": "A1 (∥ c)", "relative_intensity": 3, "raman_active": true, "kinetic_energy": "Bi 90%"}, {"frequency_cm-1": 151, "symmetry": "E (⊥ c)", "relative_intensity": 6, "raman_active": true, "kinetic_energy": "Ag 73%, S 17%"}, {"frequency_cm-1": 222, "symmetry": "A1 (∥ c)", "relative_intensity": 14, "raman_active": true, "kinetic_energy": "S 78%, Se 16%"}, {"frequency_cm-1": 249, "symmetry": "E (⊥ c)", "relative_intensity": 100, "raman_active": true, "kinetic_energy": "O 88%", "motion": "stretches Bi–O"}, {"frequency_cm-1": 361, "symmetry": "B1", "relative_intensity": null, "raman_active": true, "kinetic_energy": "O 100%", "motion": "stretches Bi–O"}, {"frequency_cm-1": 406, "symmetry": "E (⊥ c)", "relative_intensity": 0, "raman_active": true, "kinetic_energy": "O 100%", "motion": "stretches Bi–O"}, {"frequency_cm-1": 428, "symmetry": "A1 (∥ c)", "relative_intensity": 52, "raman_active": true, "kinetic_energy": "O 89%", "motion": "stretches Bi–O"}]}, "ground_state": {"method": "r²SCAN", "program": "dft", "energy_above_hull_meV_per_atom": 6, "magnetic_order": "none"}, "notes_on_the_results": {"notes": ["The second strongest line, at 9 cm⁻¹, is 87% as strong as the strongest, so a small error could make them change places.", "The Born charges, as means over directions and each element's atoms, are 1.30 for Ag, 5.93 for Bi, −3.98 for O, −3.18 for Se and −3.31 for S.", "The polar mode at 9 cm⁻¹ is so soft that a small error in the forces would move it far.", "The lowest vibration at Γ, at 9 cm⁻¹, is too near zero to tell whether the crystal would distort.", "The stiffness against its softest strain is too small, or too uncertain, to tell whether the structure is mechanically stable.", "Spin–orbit coupling may invert the bands, and these values, which leave it out, could then be far off."]}, "run_times": {"this_property": ["r²SCAN DFPT Γ-point phonons, permittivity and Born charges with their ground state (8 atoms, 144 k-points, further k-points of its own for the field's response): 77 s on 16 vCPUs (Intel Xeon).", "r²SCAN DFPT Γ-point phonons with their ground state (8 atoms, 588 k-points): 76 s on 16 vCPUs (Intel Xeon).", "Together these used 41 vCPU-minutes."]}}